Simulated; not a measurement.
{"formula": "YRuGe", "space_group": "Pnma", "property": "optical response and colour of a metal", "method": {"name": "r²SCAN", "program": "dft", "known_error": "In our tests on 21 metals, its reflectance near 633 nm missed the measured one by 4 percentage points in the median, but by 19 to 28 in copper, TiN and AuAl₂, and in an earlier test by 38 in VN."}, "notes": ["The spectrum is that of independent particles, without local fields or spin–orbit coupling. The free electrons' damping isn't calculated, but taken as 0.1 eV. The transitions between bands are smeared by 0.1 eV, and their lifetimes, which would smooth peaks and dips, are left out.", "A reflectance is a flat surface's at normal incidence, and the colour is that of its mirror reflection in daylight. They and ε are means over polarisations. The film is free-standing and has that mean ε, and the sunlight is AM1.5G. The sphere is far smaller than the wavelength, and a value for a range is a mean over photon energy.", "The lowest plasmon is taken as the first energy at which ε₁ rises through zero with an ε₂ under 2, or under 5 if that zero is sharp. The strongest peak of energy loss can lie far higher. Over 8 eV ε₁ often grazes zero, so the plasmon can be many eV wide, and another zero could have counted. Its energy hasn't been tested against measurement."], "caution": "The crystal's structure or ground state is in some doubt; see the notes after the results.", "structure": {"cell": {"a": 7.042, "b": 4.408, "c": 7.205}, "sites": [["Y", "4c", 0.0143, 0.25, 0.1917], ["Ru", "4c", 0.3462, 0.25, 0.9357], ["Ge", "4c", 0.2009, 0.25, 0.606]], "relaxed_in": "r²SCAN", "starting_structure": "a calculated one from the Open Quantum Materials Database"}, "values": {"unscreened_plasma_energy_of_free_electrons_eV": 2.93, "least_unscreened_plasma_energy_over_polarisations_eV": 2.05, "polarisation_of_plasmon_and_onset": "along b", "lowest_plasmon_eV": 16.8, "interband_onset_eV": null, "reflectance_percent": {"450 nm": 46, "550 nm": 45, "633 nm": 47, "650 nm": 49}, "permittivity_at_633_nm": {"ε1": 3.2, "ε2": 16}, "interband_ε2": {"0.5 eV": 44, "0.75 eV": 27, "1 eV": 23, "1.25 eV": 26, "1.5 eV": 22, "2 eV": 16, "3 eV": 13, "5 eV": 9.5}, "colour_CIELAB": {"L*": 73, "a*": 2, "b*": 0, "C*": 2}, "sunlight_absorbed_by_an_opaque_piece_percent": 49, "daylight_through_a_10_nm_film_percent": 28, "width_of_hyperbolic_range_eV": 0.0, "absorption_of_a_small_sphere_in_water_um2_per_um3": {"400 to 700 nm": 15, "700 to 1350 nm": 5.4}, "mean_interband_ε2_from_800_to_2500_nm": 27}, "ground_state": {"method": "r²SCAN", "program": "dft", "energy_above_hull_meV_per_atom": 47, "magnetic_order": "none"}, "notes_on_the_results": {"notes": ["The free electrons' plasma energy is 2.93 eV (2.1 along a, 3.7 along b and 2.8 along c). The plasmon is given for light polarised along b, where the crystal conducts best. That polarisation's ε₁ first rises through zero at 0.99 eV, but with an ε₂ of 18 that is too damped to count as a plasmon. The lowest zero that is sharp, or has little loss, is the plasmon at 16.80 eV.", "For light polarised along b, the ε₂ of the transitions between bands is already over 1 at 0.3 eV, the lowest energy that is looked at, so no onset is given. A clear window, in which it stays under 1 just above the plasmon, is looked for only where the plasmon lies under 5 eV.", "At 633 nm, depending on the polarisation, it reflects 43% along a, 47% along b and 52% along c, a contrast of 9 points.", "The absorption of a small sphere of it in water has no strong, clear peak between 0.5 and 5 eV, but rises to 49 μm² per μm³ by 5 eV. The sphere's plasmon needs ε₁ near −3.5 and a small ε₂.", "From 4.82 eV to 5.69 eV, ε₁ is negative for one polarisation and positive for another, and that is the widest of several such stretches. But to count as hyperbolic it has to be larger in size than ε₂ in both, and no such range is 0.05 eV wide. Within that stretch it comes nearest at 5.08 eV, where ε is −1.6 + 9.1i along a, 1.9 + 8.9i along b and −1.0 + 9.0i along c.", "The remaining notes are on the crystal's structure and ground state.", "The crystal lies 47 meV per atom above another structure of this formula, one from OQMD in space group I4/mmm."]}, "run_times": {"this_property": ["r²SCAN single point with independent-particle optics (12 atoms, 280 k-points, 140-point k-mesh for the optics, 190 bands, k·p interpolation between the k-points): 3.1 min on 4 vCPUs (Intel Xeon)."]}}